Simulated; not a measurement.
{"formula": "HgCd2Te3", "space_group": "Cc", "property": "quasiparticle band gap", "method": {"name": "G₀W₀ from r²SCAN, without phonons or spin–orbit coupling, but for the values that name the coupling", "program": "dft", "known_error": "In our tests on 16 semiconductors with heavy atoms, none an oxide, G₀W₀ from r²SCAN missed the measured band gap by 0.2 eV on average without spin–orbit coupling, and by 0.13 with it."}, "notes": ["For the gap with spin–orbit coupling, each band edge is moved as the coupling moves it in r²SCAN.", "The DFT code gives the quasiparticle levels, and our own scripts extrapolate them in plane waves and k-points and interpolate them onto a denser mesh of k-points.", "The remaining notes are on the crystal's structure and ground state.", "The ground state's two gaps alone don't show whether spin–orbit coupling has inverted the bands."], "structure": {"cell": {"a": 7.985, "b": 13.828, "c": 7.989, "beta": 109.52}, "sites": [["Hg", "4a", 0, 0.0832, 0], ["Cd", "4a", -0.0007, 0.4168, 0.0005], ["Cd", "4a", 0.0005, 0.25, 0.5005], ["Te", "4a", 0.3751, 0.2497, 0.6261], ["Te", "4a", 0.3744, 0.4164, 0.1247], ["Te", "4a", 0.3759, 0.0835, 0.126]], "relaxed_in": "r²SCAN+rVV10", "starting_structure": "a calculated one from the Alexandria database"}, "values": {"band_gap_eV": 1.05, "gap_type": "direct", "valence_top_at": "Γ", "conduction_bottom_at": "Γ", "least_direct_gap_eV": 1.05, "numerical_error_eV": 0.08, "quasiparticle_weight_at_valence_top": 0.73, "quasiparticle_weight_at_conduction_bottom": 0.75, "gap_between_the_same_states_in_r²SCAN_eV": 0.64, "gap_between_the_same_states_with_bare_exchange_eV": 5.8, "band_gap_with_spin_orbit_eV": 0.79, "least_direct_gap_with_spin_orbit_eV": 0.79}, "ground_state": {"method": "r²SCAN+rVV10", "program": "dft", "energy_above_hull_meV_per_atom": 4, "band_gap_eV": 0.61, "band_gap_with_spin_orbit_eV": 0.35, "magnetic_order": "none"}, "notes_on_the_results": {"notes": ["G₀W₀ starts from r²SCAN without rVV10, whose gap on this structure is 0.64 eV.", "On 18 k-points, with the screening and the empty bands cut off at 100 eV, G₀W₀'s gap is an unconverged 0.94 eV. Extrapolating the mesh, from 8 and 18 points, changes that by +0.07 eV. Extrapolating the basis, by runs with harder PAW files and cutoffs of up to 260 eV on a coarser mesh, and by a remainder that is fitted to higher cutoffs in small cells, changes it by +0.04 eV. The numerical error is about ±0.08 eV, mostly from the k-mesh.", "With the coupling, r²SCAN's least direct gap is 0.38 eV. Its bands are taken not to be inverted, since the states on the gap's two sides don't exchange their weights on the elements."]}, "run_times": {"this_property": ["G₀W₀@r²SCAN quasiparticle energies with their ground state, 3 runs (12 atoms): from 21 s (2×2×2 k-mesh, 1,052 bands, 100 eV screening cutoff) to 72 s (1 k-point, 4,066 bands, 260 eV screening cutoff) on 16 vCPUs (AMD EPYC), summing to 2.7 min.", "G₀W₀@r²SCAN quasiparticle energies with their ground state, 3 runs (12 atoms, 1 k-point): from 15 s (1,052 bands, 100 eV screening cutoff) to 57 s (2,109 bands, 165 eV screening cutoff) on 4 vCPUs (AMD EPYC), summing to 1.7 min.", "r²SCAN+rVV10 single point with band energies (12 atoms, 63 k-points, bands at 6 k-points): 31 s on 4 vCPUs (Intel Xeon 6975P-C).", "r²SCAN single point, 2 runs (12 atoms): 14 s (3×3×3 k-mesh) and 47 s (96 k-points) on 4 vCPUs (Intel Xeon 6975P-C).", "r²SCAN single point with band energies, 2 runs (12 atoms, 63 k-points): 19 s (bands at 5 k-points) and 47 s (bands at 84 k-points) on 4 vCPUs (AMD EPYC 9R45).", "r²SCAN single point with band energies (12 atoms, 32 k-points, bands at 8 k-points): 8 s on 16 vCPUs (AMD EPYC).", "r²SCAN+SOC single point with band energies, 2 runs (12 atoms, 32 k-points): 20 s (bands at 8 k-points) and 1.8 min (with a search for the band edges over many further k-points) on 16 vCPUs.", "Together these used 96 vCPU-minutes."]}}